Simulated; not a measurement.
{"formula": "La3Fe2Ge7", "space_group": "Cmmm", "property": "relaxed structure and formation energy", "method": {"name": "r²SCAN", "program": "dft", "known_error": "On magnetic metals in our tests, it missed measured formation enthalpies by 0.08 eV per atom and volumes by 2% on average. Its competing phases and elements may have used any of our builds. Put on one zero, their energies agreed within 0.13 meV per atom in nine of ten, but about one magnetic run in fifty ended in another state."}, "notes": ["A learned potential took the relaxation's first steps, and DFT finished it. No distortion of lower symmetry was looked for, except any that an order of spins or orbitals brings, so the crystal may be unstable against one.", "The hull is built from a list of measured and predicted phases of these elements, in the same method. Most of those were relaxed by a learned potential and then loosely by DFT, which in a few left the potential's cell as it was.", "In our tests the cohesive energies of 22 transition metals missed by 0.4 eV per atom on average, and a compound carries its elements' errors in proportion.", "The states at the Fermi level are averaged over about 0.1 eV.", "A label such as La1 counts that element's sites, in the structure's order.", "The formation energy is relative to double hcp La, ferromagnetic bcc Fe and diamond Ge.", "Our list of phases has no other structure of this formula, so none was compared.", "r²SCAN puts the magnetic metals Cr, Fe and Co too low in energy beside many of their compounds, so one that has been made can seem unstable, most of all where that element is among its competing phases. In our tests, the formation energies of CoSb, Co₂P, Zr₂Co, HfCo₂, FeGe, FeSi and Cr₃Si lay about 0.1 to 0.2 eV per atom above measured ones, but those of Pt's alloys with Cr or Fe (CrPt₃, FePt, FePt₃ and Fe₃Pt) lay about as far below.", "A non-collinear magnetic order, of which none was calculated, may be lower.", "r²SCAN can give a metal moments that are too large, or that the real one lacks, and can choose the wrong order."], "structure": {"cell": {"a": 4.342, "b": 25.861, "c": 4.418}, "sites": [["La", "2a", 0, 0, 0], ["La", "4j", 0, 0.3162, 0.5], ["Fe", "4i", 0, 0.1273, 0], ["Ge", "2c", 0.5, 0, 0.5], ["Ge", "4i", 0, 0.2202, 0], ["Ge", "4i", 0, 0.4112, 0], ["Ge", "4j", 0, 0.0893, 0.5]], "relaxed_in": "r²SCAN", "before_relaxation": {"source": "a calculated one from the Alexandria database", "space_group": "Cmmm", "cell": {"a": 4.333, "b": 25.727, "c": 4.378}, "sites": [["La", "2a", 0, 0, 0], ["La", "4j", 0, 0.3158, 0.5], ["Fe", "4i", 0, 0.1264, 0], ["Ge", "2c", 0.5, 0, 0.5], ["Ge", "4i", 0, 0.2182, 0], ["Ge", "4i", 0, 0.4103, 0], ["Ge", "4j", 0, 0.0904, 0.5]]}}, "values": {"formation_energy_eV_per_atom": -0.527, "energy_above_hull_meV_per_atom": 62, "cohesive_energy_eV_per_atom": 4.55, "band_gap_eV": 0.0, "states_at_fermi_level_per_eV_per_atom": 0.5, "unenhanced_sommerfeld_coefficient_mJ_per_K2_per_mol_of_atoms": 1.18, "density_g_per_cm3": 6.94, "volume_Å3_per_atom": 20.67, "magnetic_order": "antiferromagnetic", "kind_of_order_is_decided_in_this_method": true, "net_moment_μB_per_formula_unit": 0.0, "dimensions_of_bonding": 3, "is_polar": false, "nearest_neighbours_Å": {"Fe–Ge": 2.39, "La–Ge": 3.1}, "neighbours": {"La1": "12 Ge (4 at 3.10, 4 at 3.16 and 4 at 3.20 Å) and 2 Fe at 3.29 Å", "La2": "10 Ge at 3.24 to 3.32 Å and 4 Fe at 3.42 Å", "Fe": "5 Ge (2 at 2.39, 1 at 2.40 and 2 at 2.42 Å) and 5 La (1 at 3.29 and 4 at 3.42 Å)", "Ge1": "4 La at 3.10 Å", "Ge2": "1 Fe at 2.40 Å, 2 Ge at 2.66 Å and 6 La (4 at 3.24 and 2 at 3.32 Å)", "Ge3 and Ge4": "2 Fe at 2.39 to 2.42 Å (131 to 132° apart), 6 Ge at 3.10 to 3.19 Å and 4 La at 3.16 to 3.30 Å"}, "lowest_mixture_of_other_formulas": [{"formula": "La6Ge11", "space_group": "P2_1/c", "share_of_atoms": 0.708, "formation_energy_eV_per_atom": -0.808, "structure_is_from": "the Materials Project"}, {"formula": "Fe3Ge", "space_group": "Pm-3m", "share_of_atoms": 0.222, "formation_energy_eV_per_atom": -0.075, "structure_is_from": "the Materials Project"}, {"formula": "Ge", "share_of_atoms": 0.069}], "energy_above_that_mixture_meV_per_atom": 62}, "notes_on_the_results": {"notes": ["The relaxed crystal is itself among the listed phases, one from Alexandria."]}, "run_times": {"relaxation_and_ground_state": ["The learned potential PET-OMat, first guess at the structure, which DFT may not use (12 atoms): 10 s on 4 vCPUs (AMD EPYC).", "r²SCAN single point, 6 runs (12 atoms): from 17 s (160 k-points, light settings) to 40 s (160 k-points, spin-polarised, light settings) on 4 vCPUs (AMD EPYC), summing to 3.0 min.", "r²SCAN single point, 19 runs (spin-polarised): from 9 s (12 atoms, 160 k-points, light settings) to 50 s (24 atoms, 180 k-points) on 16 vCPUs (AMD EPYC), summing to 6.2 min.", "r²SCAN relaxation, 2 runs (spin-polarised): 27 s (12 atoms, 243 k-points, 6 steps) and 66 s (24 atoms, 84 k-points, 5 steps) on 16 vCPUs (AMD EPYC).", "r²SCAN single point with band energies (24 atoms, 180 k-points, bands at 152 k-points, spin-polarised): 2.1 min on 16 vCPUs (AMD EPYC).", "Together these used 2.8 vCPU-hours."]}}